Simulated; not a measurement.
{"title": "The residual resistivity of Ru (hcp) with O between the sites, 6.2 for each 100 of all its sites", "composition, at.%": {"Ru": 94.1, "O": 5.9}, "the perfect crystal": "Ru (hcp), P6_3/mmc (194)", "series": ["The residual resistivity of Ru (hcp) with O between the sites", "The residual resistivity of Ru (hcp) with defects, about 6 for each 100 of all the crystal's sites", "The residual resistivity of conductors with O between the sites, about 6 for each 100 of all the crystal's sites"], "method": "The Kubo–Greenwood formula, summed by our own script on the levels and velocities of plane-wave PAW DFT in VASP 6.6.1, in r²SCAN, PBEsol and LDA, all on structures that PBEsol relaxed at 520 eV on 2×2×2 k-points. Each method has one self-consistent run on each cell, on 8 other inequivalent k-points, at 400 eV, with a Gaussian smearing of 0.1 eV and the PBE PAW datasets O and Ru. The runs have no spin, and no moments were tried. A periodic cell conducts perfectly by itself, so each one's conductivity, as a mean over directions, was summed with an added scattering rate η of 0.1 to 0.5 eV (a Lorentzian's half width), and fitted to 1/(ρ + aη) + cη. The result is the cells' mean ρ, and the extrapolation is our own. The atoms are at rest, so it leaves out phonons, as well as grain boundaries, surfaces, spin–orbit coupling and localisation beyond the cell.", "structures found by": "Three supercells of different shapes each had 192 Ru sites. In each, 12 O atoms were put at random, but at least 2.45 Å apart, on images of one place. That place is the lowest that the learned potential PET-MAD found for a lone one, by relaxing it from 4 holes and points between neighbours. Each cell was shaken and relaxed on PET-MAD, and PBEsol then relaxed its atoms and its cell. The disorder is frozen in, and wasn't annealed. We didn't calculate whether the crystal would hold so much, or would hold it in this form, so a real film may instead have other defects, clusters or a second phase.", "our tests": "We compared about 680 of our results with about 3 defects for each 100 sites, in PBEsol, with the dilute limit by another method and program, which they needn't match exactly. In hosts with ample carriers, about 530 defects with no spin gave a median of 0.99 times that limit, with four fifths between 0.78 and 1.22 times, and all between 0.3 and 2.5. Another 70 weak scatterers, whose limit is under 5 µΩ·cm, gave 0.8 to 2.3 times, and 34 that were run with spin 0.2 to 1.9. In semimetals and other hosts with few carriers, 46 gave 0.1 to 3.3 times. That leaves out the cases that we call unresolved and ten whose guests lay in another place, and no larger amount was compared. The functionals share these errors, so their spread is no bound on them.", "lab check": "This method narrowly passed its lab check on crystals. r²SCAN (or PBEsol, for three with moments) was off by a factor of 1.32 on average, where our limit for passing is 1.35, against the measured residual resistivities of 21 crystals with 2 to 26% of vacancies or solutes. It gave 0.6 to 1.3 times the measured value, but 3.5 times for one nitride whose perfect crystal is unstable. It put in the right order all ten pairs that differ only in amount, and whose measured values differ by over 20%. None had interstitials or exchanged atoms, and none was of NiAl, TiN, Ru, Mo, Rh or Ir.", "results": {"r²SCAN": {"the residual resistivity, in µΩ·cm": 40.9, "the same from each cell alone, µΩ·cm": [41.6, 40.0, 41.2], "the same from η of 0.2 to 0.6 eV, µΩ·cm": 41.8, "the same for the perfect crystal, which should give zero, µΩ·cm": 0.3, "states at the Fermi level, per eV and atom": 0.76, "the perfect crystal's states there": 0.83}, "PBEsol": {"the residual resistivity, in µΩ·cm": 41.7, "the same from each cell alone, µΩ·cm": [42.2, 40.6, 42.2], "the same from η of 0.2 to 0.6 eV, µΩ·cm": 42.7, "the same for the perfect crystal, which should give zero, µΩ·cm": 0.3, "states at the Fermi level, per eV and atom": 0.79, "the perfect crystal's states there": 0.85}, "LDA": {"the residual resistivity, in µΩ·cm": 41.1, "the same from each cell alone, µΩ·cm": [41.7, 40.0, 41.5], "the same from η of 0.2 to 0.6 eV, µΩ·cm": 42.0, "the same for the perfect crystal, which should give zero, µΩ·cm": 0.3, "states at the Fermi level, per eV and atom": 0.79, "the perfect crystal's states there": 0.86}}, "the methods' range, as % of their mean": 2, "the resistivity over the number of defects for each 100 of all the sites, µΩ·cm": {"r²SCAN": 6.5, "PBEsol": 6.7, "LDA": 6.6}, "each element's rough share of the states at the Fermi level within the atoms' spheres, in r²SCAN, %": {"Ru": 99, "O": 1}, "the relaxed cells, in PBEsol": {"density, g/cm³": 12.2, "the perfect crystal's density, g/cm³": 12.7, "swelling over the perfect crystal with as many sites, % by volume (unsure by 0.5 points or more)": 4.8, "a guest's mean number of host atoms within 1.25 times its distance from the second nearest": {"Ru": 4.0}, "the largest principal strain of any cell against the perfect crystal, at equal volumes, % (unsure by up to 2 points)": 1.4, "rms move of the atoms from their sites, Å": 0.16, "shortest and typical distance from an atom of the first element to the nearest of the second, Å": {"O–O": [2.43, 3.4], "O–Ru": [1.87, 1.9], "Ru–Ru": [2.37, 2.55]}}, "the first cell": {"vectors, Å": [[5.425, -9.391, -8.692], [10.868, 0.013, 8.689], [-5.451, -9.41, 8.696]], "atoms, Å": [["O", 6.71, -5.44, -0.41], ["O", 0.0, -1.55, 0.47], ["O", -0.03, -12.56, 8.29], ["O", 8.12, -12.57, 3.55], ["O", -1.46, -8.69, 9.05], ["O", 8.11, -12.51, -0.36], ["O", 6.78, -18.01, 4.84], ["O", 6.8, -13.33, 9.12], ["O", 8.1, -10.97, 1.73], ["O", 5.5, -10.87, 13.54], ["O", 4.05, -8.63, 6.06], ["O", 12.34, -3.82, 6.09], ["Ru", 1.33, -14.87, 1.06], ["Ru", 2.68, -15.64, 3.26], ["Ru", 0.01, -12.53, 1.05], ["Ru", 1.34, -13.31, 3.21], ["Ru", 0.01, -12.51, 5.29], ["Ru", 1.52, -13.19, 7.31], ["Ru", -1.28, -10.22, 5.25], ["Ru", 0.02, -10.82, 7.41], ["Ru", -2.78, -7.73, 5.33], ["Ru", -1.37, -8.63, 7.15], ["Ru", 2.54, -17.12, 1.22], ["Ru", 4.03, -18.03, 3.3], ["Ru", 4.07, -14.86, 5.39], ["Ru", 5.42, -15.6, 7.62], ["Ru", 2.7, -12.54, 1.02], ["Ru", 4.0, -13.32, 3.17], ["Ru", 2.76, -12.49, 5.29], ["Ru", 4.07, -13.28, 7.55], ["Ru", 1.35, -10.17, 1.02], ["Ru", 2.7, -10.98, 3.14], ["Ru", 1.39, -10.16, 5.32], ["Ru", 2.74, -10.94, 7.58], ["Ru", 1.32, -10.26, 9.73], ["Ru", 2.67, -10.99, 11.96], ["Ru", 0.0, -7.82, 1.08], ["Ru", 1.34, -8.62, 3.17], ["Ru", 0.04, -7.79, 5.3], ["Ru", 1.34, -8.62, 7.54], ["Ru", 0.05, -7.8, 9.8], ["Ru", 1.37, -8.65, 11.64], ["Ru", -1.38, -5.47, 5.42], ["Ru", -0.01, -6.3, 7.54], ["Ru", 4.05, -14.88, 1.03], ["Ru", 5.39, -15.75, 3.23], ["Ru", 2.7, -12.53, -3.23], ["Ru", 4.05, -13.3, -1.13], ["Ru", 6.78, -14.96, 5.39], ["Ru", 8.12, -15.64, 7.64], ["Ru", 5.36, -12.52, 1.04], ["Ru", 6.47, -13.53, 3.18], ["Ru", 5.38, -12.51, 5.34], ["Ru", 6.77, -13.31, 7.24], ["Ru", 5.23, -12.51, 9.85], ["Ru", 6.79, -13.31, 11.92], ["Ru", 4.05, -10.17, -3.27], ["Ru", 5.38, -10.95, -1.13], ["Ru", 4.06, -10.18, 1.03], ["Ru", 5.44, -10.96, 3.19], ["Ru", 4.07, -10.35, 5.23], ["Ru", 5.41, -10.97, 7.59], ["Ru", 4.0, -10.22, 9.79], ["Ru", 5.43, -10.92, 11.65], ["Ru", 2.69, -7.83, -3.26], ["Ru", 4.04, -8.6, -1.12], ["Ru", 2.7, -7.82, 1.08], ["Ru", 4.07, -8.61, 3.19], ["Ru", 2.56, -7.74, 5.25], ["Ru", 4.09, -8.61, 7.95], ["Ru", 2.69, -7.8, 9.76], ["Ru", 4.07, -8.61, 11.92], ["Ru", 8.3, -17.11, 5.61], ["Ru", 9.51, -18.01, 7.67], ["Ru", 1.34, -5.54, 1.16], ["Ru", 2.7, -6.24, 3.24], ["Ru", 1.34, -5.5, 5.4], ["Ru", 2.69, -6.27, 7.61], ["Ru", 6.69, -14.95, 1.01], ["Ru", 8.15, -15.68, 3.26], ["Ru", -0.03, -3.29, 1.3], ["Ru", 1.36, -3.92, 3.34], ["Ru", 5.37, -12.5, -3.28], ["Ru", 6.61, -13.4, -1.21], ["Ru", 9.49, -14.88, 9.76], ["Ru", -0.04, -15.67, 3.26], ["Ru", 8.24, -12.49, 5.54], ["Ru", 9.53, -13.29, 7.59], ["Ru", 8.32, -12.43, 9.86], ["Ru", -1.32, -13.33, 3.2], ["Ru", 6.61, -10.04, 0.93], ["Ru", 8.14, -10.63, 3.67], ["Ru", 6.67, -10.1, 5.52], ["Ru", 8.16, -10.93, 7.59], ["Ru", 6.82, -10.17, 9.71], ["Ru", 8.17, -10.9, 11.86], ["Ru", 7.08, -10.01, 14.21], ["Ru", -2.67, -10.99, 7.64], ["Ru", 5.38, -7.82, -3.28], ["Ru", 6.75, -8.54, -1.14], ["Ru", 5.4, -7.77, 1.11], ["Ru", 6.75, -8.57, 3.23], ["Ru", 5.58, -7.73, 5.33], ["Ru", 6.79, -8.61, 7.64], ["Ru", 5.5, -7.83, 9.84], ["Ru", 6.82, -8.63, 11.92], ["Ru", 5.44, -7.85, 14.14], ["Ru", -4.06, -8.57, 7.61], ["Ru", 4.03, -5.47, -3.32], ["Ru", 5.22, -6.33, -1.24], ["Ru", 4.04, -5.48, 1.14], ["Ru", 5.36, -6.26, 3.33], ["Ru", 4.05, -5.51, 5.46], ["Ru", 5.44, -6.28, 7.66], ["Ru", 4.14, -5.57, 9.78], ["Ru", 5.44, -6.36, 11.97], ["Ru", 9.52, -14.89, 5.49], ["Ru", 10.87, -15.66, 7.64], ["Ru", -2.51, -12.4, 5.23], ["Ru", 3.9, -4.0, -1.19], ["Ru", 2.75, -3.13, 1.23], ["Ru", 4.01, -3.95, 3.4], ["Ru", 2.69, -3.12, 5.48], ["Ru", 4.21, -4.02, 7.54], ["Ru", 8.14, -12.93, 1.47], ["Ru", 9.8, -13.51, 3.27], ["Ru", 1.52, -0.69, 1.26], ["Ru", 2.71, -1.58, 3.36], ["Ru", 6.75, -10.14, -3.26], ["Ru", 8.11, -10.74, -1.18], ["Ru", -0.04, -17.23, 1.12], ["Ru", 6.76, -8.58, -5.39], ["Ru", 10.91, -12.5, 5.48], ["Ru", 1.34, -13.32, -1.08], ["Ru", 9.64, -10.07, 1.0], ["Ru", 10.87, -10.95, 3.31], ["Ru", 9.61, -10.1, 5.55], ["Ru", 10.88, -10.95, 7.62], ["Ru", 9.51, -10.15, 9.73], ["Ru", 0.04, -10.96, 3.17], ["Ru", 8.13, -7.82, -3.3], ["Ru", 9.47, -8.57, -1.06], ["Ru", 8.14, -7.8, 1.1], ["Ru", 9.53, -8.58, 3.3], ["Ru", 8.13, -7.86, 5.48], ["Ru", 9.51, -8.58, 7.62], ["Ru", 8.15, -7.84, 9.78], ["Ru", -1.36, -8.59, 3.21], ["Ru", 1.32, -14.9, 5.34], ["Ru", 8.26, -6.29, -1.22], ["Ru", 6.79, -5.48, 1.49], ["Ru", 8.19, -6.29, 3.36], ["Ru", 6.77, -5.49, 5.48], ["Ru", 8.14, -6.27, 7.65], ["Ru", 6.78, -5.49, 9.81], ["Ru", 8.16, -6.25, 11.93], ["Ru", 12.22, -14.86, 5.43], ["Ru", 2.67, -15.65, -1.11], ["Ru", 5.42, -3.16, 1.51], ["Ru", 6.81, -3.89, 3.42], ["Ru", 5.41, -3.14, 5.48], ["Ru", 6.8, -3.92, 7.67], ["Ru", 10.92, -12.52, 1.13], ["Ru", 12.27, -13.27, 3.3], ["Ru", -1.36, -10.39, 9.96], ["Ru", 5.46, -1.52, 3.37], ["Ru", 9.49, -10.15, -3.24], ["Ru", 10.85, -10.99, -1.04], ["Ru", 12.21, -10.16, 5.47], ["Ru", 2.69, -10.97, -1.11], ["Ru", 10.81, -7.79, 1.1], ["Ru", 12.19, -8.6, 3.3], ["Ru", 10.86, -7.8, 5.47], ["Ru", 1.34, -8.61, -1.09], ["Ru", 9.48, -5.48, 1.1], ["Ru", 10.81, -6.27, 3.29], ["Ru", 9.43, -5.52, 5.5], ["Ru", 10.85, -6.26, 7.63], ["Ru", 9.49, -5.48, 9.79], ["Ru", -0.04, -6.25, 3.24], ["Ru", 2.66, -12.55, 9.75], ["Ru", 9.42, -3.93, 3.25], ["Ru", 8.12, -3.13, 5.51], ["Ru", 9.51, -3.95, 7.65], ["Ru", 8.15, -3.13, 9.82], ["Ru", -1.39, -3.95, 3.31], ["Ru", 6.77, -0.96, 5.62], ["Ru", 8.15, -1.57, 7.69], ["Ru", 12.2, -10.21, 1.12], ["Ru", 13.54, -10.96, 3.32], ["Ru", 5.24, -17.13, 5.57], ["Ru", 12.22, -8.58, -1.02], ["Ru", 13.6, -7.79, 1.1], ["Ru", 4.05, -8.59, -5.38], ["Ru", 6.76, -15.06, 9.94], ["Ru", 13.6, -6.28, 3.27], ["Ru", 12.2, -5.59, 5.31], ["Ru", 2.67, -6.26, -1.06], ["Ru", 10.63, -3.33, 5.37], ["Ru", 1.38, -3.91, -0.7], ["Ru", 3.87, -10.07, 14.23], ["Ru", 10.91, -1.56, 7.28], ["Ru", 14.77, -10.07, 1.26], ["Ru", 5.41, -10.95, -5.37]]}, "run_times": ["relaxations with the learned potential PET-MAD, and not DFT, 5 runs (57 to 204 atoms): 17 to 61 s each on 4 vCPUs (AMD EPYC).", "PBEsol relaxation, in VASP, 5 runs (192 to 204 atoms): 884 to 9,991 s each on 32 vCPUs (AMD EPYC, Intel Xeon).", "r²SCAN single point with optical matrix elements, in VASP, 6 runs (192 to 204 atoms): 2,486 to 5,526 s each on 32 vCPUs (AMD EPYC, Intel Xeon).", "PBEsol single point with optical matrix elements, in VASP, 6 runs (192 to 204 atoms): 2,045 to 4,433 s each on 32 vCPUs (AMD EPYC).", "LDA single point with optical matrix elements, in VASP, 6 runs (192 to 204 atoms): 1,933 to 7,694 s each on 32 vCPUs (AMD EPYC, Intel Xeon)."]}